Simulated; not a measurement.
{"formula": "Ba7AgBi2O2", "space_group": "I4/mmm", "property": "orbital make-up of the electronic states", "method": {"name": "r²SCAN+rVV10, with Löwdin's projections of the states", "program": "our DFT code", "known_error": "In our tests on 61 crystals, our DFT code and VASP agreed within 0.05 eV on a centre and 1 point on a share nine times in ten, but another choice of orbitals often changes a share by 10 to 60% of itself, and typically moves a centre by 0.1 eV, or by 0.3 for an early metal's d and 0.7 for a metal's p."}, "notes": ["Our DFT code projects the states on free atoms' orbitals, made orthogonal by Löwdin's method, and our own script averages over energy, so counts and shares are approximate.", "A shell's centre is the mean energy of the middle 80% of its filled states, over all its element's atoms, and its marks are the means around their 10% and 90% points. Its count includes its share of the bonds, so a formally empty shell has one too.", "What a shell has below the lowest energy that is counted, as in the 2s bands of N, O and F, is left out, so its count can be short.", "Energies are from the Fermi level, and states are counted down to −12 eV, or −17 for Ba 5p and Bi 6s. A shell may have gaps between its marks, so its centre is a mean and needn't be a level. Weight in a distant band can pull a mark far out, and the centre too.", "Densities of states are of both spins, and are converged to about 5%, except beside narrow peaks and in dips. Those at the Fermi level are averaged over about 0.1 eV, so beside a steep edge they take in its tail.", "The rest of the states lies in shells that aren't named, such as most elements' outer s, or in no orbital, as between the atoms. Most metals' empty p shells aren't projected on, so their neighbours' counts and shares take in part of that weight.", "The empty d shell of Ba is projected on for the shares, and not for the counts.", "The d shell of Ba is wide enough to take in part of the neighbours' states, so its weight at the Fermi level can be too high.", "These states are calculated without spin–orbit coupling, which would split Ba 5p and Bi 6p.", "The remaining notes are on the crystal's structure and ground state.", "r²SCAN+rVV10 can give a metal moments that are too large, or that the real one lacks, and can choose the wrong order."], "caution": "The crystal's structure or ground state is in some doubt; see the notes after the results.", "structure": {"cell": {"a": 5.34, "c": 29.256}, "sites": [["Ba", "2a", 0, 0, 0], ["Ba", "4e", 0, 0, 0.1994], ["Ba", "8g", 0, 0.5, 0.0945], ["Ag", "2b", 0, 0, 0.5], ["Bi", "4e", 0, 0, 0.3207], ["O", "4e", 0, 0, 0.0949]], "relaxed_in": "r²SCAN+rVV10", "starting_structure": "a calculated one from the Alexandria database"}, "values": {"filled_shells": {"Ba 5p": {"electrons_per_atom": 5.9, "centre_eV": -14.55, "lower_mark_eV": -15.0, "upper_mark_eV": -13.9}, "Ag 4d": {"electrons_per_atom": 9.9, "centre_eV": -4.47, "lower_mark_eV": -4.5, "upper_mark_eV": -4.4}, "Bi 6s": {"electrons_per_atom": 1.8, "centre_eV": -10.6, "lower_mark_eV": -10.9, "upper_mark_eV": -10.5}, "Bi 6p": {"electrons_per_atom": 4.8, "centre_eV": -2.12, "lower_mark_eV": -2.7, "upper_mark_eV": -1.8}, "O 2p": {"electrons_per_atom": 5.3, "centre_eV": -4.08, "lower_mark_eV": -4.7, "upper_mark_eV": -3.3}}, "states_at_the_fermi_level_per_eV_per_atom": 0.16, "mean_states_per_eV_per_atom_in_ranges_from_the_fermi_level": {"−1.5 to 0 eV": 0.17, "−0.3 to 0 eV": 0.16, "0 to 0.3 eV": 0.39, "0 to 1.5 eV": 0.79}, "shares_at_the_fermi_level_percent": {"Ba 5d": 84, "Bi 6p": 2, "Ag 4d": 1, "the rest": 12}, "states_at_the_fermi_level_per_eV_per_atom_of_its_element": {"Ba 5d": 0.23, "Ag 4d": 0.018, "Bi 6s": 0.001, "Bi 6p": 0.022, "O 2p": 0.003}}, "ground_state": {"method": "r²SCAN+rVV10", "program": "our DFT code", "energy_above_hull_meV_per_atom": 41, "magnetic_order": "antiferromagnetic"}, "notes_on_the_results": {"notes": ["Within 1.5 eV of the Fermi level the density of states, per eV and atom and averaged over about 0.1 eV, is highest (1.03) at +1.25 eV. Unaveraged, it is under 0.002, as in a gap or a very light band, from about −1.54 to −1.14 eV.", "The remaining notes are on the crystal's structure and ground state.", "In its magnetic order, a distortion strains the crystal by up to 0.3% and shifts atoms by up to 0.02 Å, which is averaged out in the structure that is given.", "The ground state's bands, in r²SCAN+rVV10, touch or overlap only slightly, and that functional can close a real gap."]}, "run_times": {"this_property": ["Our DFT code, r²SCAN+rVV10 single point with density of states, 2 runs (24 atoms, 196 k-points, 1,183-point k-mesh for the density of states, spin-polarised): 9.6 to 11 min each on 16 vCPUs (AMD EPYC).", "Of these, the runs added for the analysis of the shells (methods run: r²SCAN+rVV10) used 2.6 vCPU-hours.", "Of these, the runs added for the analysis of the Fermi level (methods run: r²SCAN+rVV10) used 2.9 vCPU-hours.", "A calculation may also rest on runs that weren't added for it."]}}